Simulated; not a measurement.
{"formula": "BaAc2H8", "space_group": "Immm", "property": "effective masses", "method": {"name": "r²SCAN without spin–orbit coupling or phonons, as the bare bands' conductivity masses, averaged over each edge's carriers at 300 K", "program": "The DFT code and BoltzTraP2 26.3.1", "known_error": "In our tests against HSE06 with spin–orbit coupling, r²SCAN's mean masses were 8% off for the electrons of 12 semiconductors and 13% off for the holes of nine, which were mostly too light."}, "notes": ["A carrier's mass is the harmonic mean over directions.", "The distance to the next band is the least at one k-point, among the states within 0.1 eV of the edge.", "Coordinates of k are in the reciprocal axes of the conventional cell.", "The remaining notes are on the crystal's structure and ground state.", "The gap in r²SCAN is typically 20 to 30% too narrow, by our tests."], "structure": {"cell": {"a": 4.181, "b": 6.014, "c": 12.553}, "sites": [["Ba", "2a", 0, 0, 0], ["Ac", "4i", 0, 0, 0.3206], ["H", "4h", 0, 0.2055, 0.5], ["H", "4j", 0.5, 0, 0.1764], ["H", "8l", 0, 0.2751, 0.1614]], "relaxed_in": "r²SCAN", "starting_structure": "a calculated one from the Alexandria database"}, "values": {"electron_mass_mₑ": 1.1, "electron_masses_by_direction_mₑ": {"along a": 0.69, "along b": 1.3, "along c": 2.7}, "electron_density_of_states_mass_mₑ": 2.9, "effective_density_of_conduction_states_at_300_K_per_cm3": 1.2e+20, "conduction_bottom_at": "near k = (0.43, 0, 1)", "distance_to_the_next_conduction_band_eV": 1.75, "hole_mass_mₑ": 0.7, "hole_masses_by_direction_mₑ": {"along a": 0.38, "along c": 0.94, "along b": 1.7}, "hole_density_of_states_mass_mₑ": 1.2, "effective_density_of_valence_states_at_300_K_per_cm3": 3.5e+19, "valence_top_at": "near k = (0, 0.18, 1)", "distance_to_the_next_valence_band_eV": 0.81}, "ground_state": {"method": "r²SCAN", "program": "dft", "energy_above_hull_meV_per_atom": 0, "magnetic_order": "none"}, "run_times": {"this_property": ["r²SCAN single point with band energies, 3 runs (11 atoms, 64 k-points): from 11 s (bands at 2 k-points) to 15 s (bands at 56 k-points) on 4 vCPUs (Intel Xeon), summing to 41 s.", "r²SCAN single point with band energies, 4 runs (11 atoms, 64 k-points): from 6 s (bands at 320 k-points) to 8 s (bands at 274 k-points) on 16 vCPUs (AMD EPYC), summing to 27 s.", "BoltzTraP2, band interpolation and Boltzmann transport (11 atoms, 2 bands, 600 irreducible k-points): 30 s on 4 vCPUs (AMD EPYC).", "Together these used 12 vCPU-minutes."]}}